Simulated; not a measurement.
{"formula": "Cs2RbTaTe4", "space_group": "I-42m", "property": "refractive index and optical absorption", "method": {"name": "r²SCAN+rVV10 by independent particles, moved to HSE06's gap, without excitons, local fields, phonons or spin–orbit coupling", "program": "dft", "known_error": "In our tests on 54 crystals with direct gaps over 1.2 eV, it missed the refractive index measured below the gap by 3% on average, while Abbe numbers were about a quarter too high, and absorption near the edge was often only half the measured."}, "notes": ["If p, d or f levels of Te form a band edge, spin–orbit coupling mixes them, which can shrink the spread between polarisations.", "The onsets share the error of HSE06's gap. In our tests on 150 semiconductors to which it gave 1 to 4 eV, HSE06 missed the measured gap by 0.3 eV on average, and was up to about 1 eV too narrow in ionic ones.", "Coordinates of k are in the reciprocal axes of the conventional cell.", "The remaining notes are on the crystal's structure and ground state.", "The gap in r²SCAN+rVV10 is typically 20 to 30% too narrow, by our tests.", "With spin–orbit coupling a gap in r²SCAN+rVV10 is usually too narrow, so it needn't be nearer the real one than the gap without."], "caution": "Some of these results are doubtful; see the notes after them.", "structure": {"cell": {"a": 9.1, "c": 8.7}, "sites": [["Cs", "4c", 0, 0.5, 0], ["Rb", "2a", 0, 0, 0], ["Ta", "2b", 0, 0, 0.5], ["Te", "8i", 0.1664, 0.1664, 0.3261]], "relaxed_in": "r²SCAN+rVV10", "starting_structure": "a calculated one from the Open Quantum Materials Database"}, "values": {"refractive_index_at_long_wavelengths": 2.27, "electronic_permittivity": 5.15, "refractive_index_at_589_nm": 2.7, "refractive_index_at_589_nm_by_polarisation": {"across c": 2.74, "along c": 2.61}, "birefringence_at_long_wavelengths": 0.016, "birefringence_at_589_nm": 0.133, "abbe_number": null, "onset_of_direct_absorption_at_1_per_μm_eV": 2.13, "onset_above_band_gap_eV": 0.02, "onset_of_direct_absorption_at_10_per_μm_eV": 2.56, "direct_absorption_at_589_nm_per_μm": 0, "efficiency_of_an_ideal_solar_cell_0.5_μm_thick_by_direct_absorption_percent": 19.6}, "ground_state": {"method": "r²SCAN+rVV10", "program": "dft", "energy_above_hull_meV_per_atom": 55, "magnetic_order": "none"}, "notes_on_the_results": {"notes": ["Every transition is moved up by 0.43 eV, which makes the least direct gap 2.11 eV, as in HSE06. That is also its band gap.", "The transition across r²SCAN+rVV10's least direct gap, at the zone-boundary point k = (1, 0, 0), is allowed: its Kane energy 2|p|²/m is 1.21 eV, as a mean over polarisations (1.8 across c and 0.00 along c). That is summed over the 2 transitions within about 0.03 eV of the lowest.", "Some polarisation reaches 1 per μm at 2.12 eV, and at 2.26 eV all of them do, a spread of 0.14 eV. By axis, it is first reached at 2.12 eV across c and 2.26 eV along c.", "Up to 9 eV, the mean ε₂, smoothed by 0.1 eV, has 6 peaks, of which the lowest in energy and the most prominent are 5.1 at 3.0 eV, 7.6 at 3.7 eV, 5.0 at 4.3 eV and 9.5 at 6.2 eV.", "The mean index rises by 0.3144 from 656 to 486 nm, for an Abbe number of 5.4, which doesn't count, since the crystal absorbs at or near those wavelengths.", "Sunlight (AM1.5G) offers 12.3 mA/cm² above the band gap of 2.11 eV, of which a film 500 nm thick on a mirror, with no reflection at its front, absorbs 11.8. With only the radiative loss of a perfect absorber with that gap, a film's efficiency would be 19.6%.", "Spin–orbit coupling, which is left out, narrows the least direct gap by 0.16 eV, and may move the onsets by as much. The absorption at 589 nm could then be much stronger."]}, "run_times": {"this_property": ["HSE06 single point with band energies (8 atoms, 3×3×3 k-mesh, bands at 4 k-points): 29 s on 16 vCPUs (AMD EPYC).", "r²SCAN+rVV10 single point with independent-particle optics (8 atoms, 45 k-points, 117 bands, k·p interpolation between the k-points): 51 s on 4 vCPUs (AMD EPYC).", "r²SCAN+rVV10 single point with independent-particle optics (8 atoms, 45 k-points, 1 k-point for the optics, 24 empty bands): 29 s on 4 vCPUs (AMD EPYC).", "Together these used 13 vCPU-minutes."]}}